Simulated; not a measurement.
{"formula": "KAlO2", "space_group": "Fd-3m", "property": "orbital make-up of the electronic states", "method": {"name": "r²SCAN, with Löwdin's projections of the states", "program": "our DFT code", "known_error": "In our tests on 61 crystals, our DFT code and VASP agreed within 0.05 eV on a centre and 1 point on a share nine times in ten, but another choice of orbitals often changes a share by 10 to 60% of itself, and typically moves a centre by 0.1 eV, or by 0.3 for an early metal's d and 0.7 for a metal's p."}, "notes": ["Our DFT code projects the states on free atoms' orbitals, made orthogonal by Löwdin's method, and our own script averages over energy, so counts and shares are approximate.", "A shell's centre is the mean energy of the middle 80% of its filled states, over all its element's atoms, and its marks are the means around their 10% and 90% points. Its count includes its share of the bonds, so a formally empty shell has one too.", "What a shell has below the lowest energy that is counted, as in the 2s bands of N, O and F, is left out, so its count can be short.", "Energies are from the valence-band top, and states are counted down to −12 eV, or −17 for K 3p. A shell may have gaps between its marks, so its centre is a mean and needn't be a level. Weight in a distant band can pull a mark far out, and the centre too.", "The shares of the highest filled and the lowest empty state are means over any states that are degenerate with them. Those within 0.3 eV can differ, since a flatter band nearby can outweigh that state.", "The remaining notes are on the crystal's structure and ground state.", "A real form can lie above another if it is made at high pressure or temperature. DFT can also misrank two forms, as r²SCAN puts rutile above anatase, and hcp Co above bcc.", "The gap in r²SCAN is typically 20 to 30% too narrow, by our tests."], "caution": "Some of these results are doubtful; see the notes after them.", "values": {"filled_shells": {"K 3p": {"electrons_per_atom": 6.0, "centre_eV": -13.51, "lower_mark_eV": -13.7, "upper_mark_eV": -13.3}, "Al 3p": {"electrons_per_atom": 0.8, "centre_eV": -2.92, "lower_mark_eV": -4.1, "upper_mark_eV": -1.4}, "O 2p": {"electrons_per_atom": 5.3, "centre_eV": -2.02, "lower_mark_eV": -4.4, "upper_mark_eV": -0.4}}, "shares_within_0.3_eV_of_the_valence_band_top_percent": {"O 2p": 98, "the rest": 1}, "shares_within_0.3_eV_of_the_conduction_band_bottom_percent": {"O 2p": 2, "the rest": 97}, "shares_of_the_highest_filled_state_percent": {"O 2p": 99, "the rest": 1}, "shares_of_the_lowest_empty_state_percent": {"the rest": 100}}, "structure": {"origin_choice": 2, "cell": {"a": 7.981}, "sites": [["K", "8a", 0.125, 0.125, 0.125], ["Al", "8b", 0.375, 0.375, 0.375], ["O", "16d", 0.5, 0.5, 0.5]], "relaxed_in": "r²SCAN", "starting_structure": "a calculated one from the Materials Project"}, "ground_state": {"method": "r²SCAN", "program": "our DFT code", "energy_above_hull_meV_per_atom": 80, "magnetic_order": "none"}, "notes_on_the_results": {"notes": ["The highest energy at which K 3p holds most of the states is −13.27 eV, and the next band begins 6.95 eV above that.", "The rest of the states lies in shells that aren't named, such as most elements' outer s, or in no orbital, as between the atoms. At the conduction-band bottom it is so large that the named shells are a poor description. Most metals' empty p shells aren't projected on, so their neighbours' counts and shares take in part of that weight.", "The remaining notes are on the crystal's structure and ground state.", "The crystal lies 80 meV per atom above another structure of this formula, a measured one (COD 2105200) in space group Pbca."]}, "run_times": {"this_property": ["Our DFT code, r²SCAN single point with density of states (8 atoms, 6×6×6 k-mesh, 12×12×12 k-mesh for the density of states): 6 s on 4 vCPUs (AMD EPYC)."]}}